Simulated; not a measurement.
{"formula": "BaWS4", "space_group": "P2_1/c", "property": "orbital make-up of the electronic states", "method": {"name": "r²SCAN+rVV10, with Löwdin's projections of the states", "program": "our DFT code", "known_error": "In our tests on 61 crystals, our DFT code and VASP agreed within 0.05 eV on a centre and 1 point on a share nine times in ten, but another choice of orbitals often changes a share by 10 to 60% of itself, and typically moves a centre by 0.1 eV, or by 0.3 for an early metal's d and 0.7 for a metal's p."}, "notes": ["Our DFT code projects the states on free atoms' orbitals, made orthogonal by Löwdin's method, and our own script averages over energy, so counts and shares are approximate.", "A shell's centre is the mean energy of the middle 80% of its filled states, over all its element's atoms, and its marks are the means around their 10% and 90% points. Its count includes its share of the bonds, so a formally empty shell has one too.", "Energies are from the valence-band top, and states are counted down to −17 eV. A shell may have gaps between its marks, so its centre is a mean and needn't be a level. Weight in a distant band can pull a mark far out, and the centre too.", "The shares of the highest filled and the lowest empty state are means over any states that are degenerate with them. Those within 0.3 eV can differ, since a flatter band nearby can outweigh that state.", "The rest of the states lies in shells that aren't named, such as most elements' outer s, or in no orbital, as between the atoms. Most metals' empty p shells aren't projected on, so their neighbours' counts and shares take in part of that weight.", "The empty d shell of Ba is projected on for the shares, and not for the counts.", "The d shell of Ba is wide enough to take in part of the neighbours' states, so its weight in the filled states can be too high.", "These states are calculated without spin–orbit coupling, which would split Ba 5p and W 5d.", "The remaining notes are on the crystal's structure and ground state.", "The gap in r²SCAN+rVV10 is typically 20 to 30% too narrow, by our tests."], "structure": {"cell": {"a": 8.153, "b": 9.485, "c": 10.87, "beta": 126.65}, "sites": [["Ba", "4e", 0.1417, 0.1772, 0.2573], ["W", "4e", 0.3239, 0.6787, 0.2045], ["S", "4e", 0.1069, 0.6442, 0.6227], ["S", "4e", 0.2353, 0.5128, 0.2952], ["S", "4e", 0.331, 0.6058, 0.0177], ["S", "4e", 0.37, 0.2513, 0.1126]], "relaxed_in": "r²SCAN+rVV10", "starting_structure": "a calculated one from the Alexandria database"}, "values": {"filled_shells": {"Ba 5p": {"electrons_per_atom": 6.0, "centre_eV": -12.12, "lower_mark_eV": -12.9, "upper_mark_eV": -11.3}, "W 5d": {"electrons_per_atom": 4.6, "centre_eV": null, "lower_mark_eV": null, "upper_mark_eV": -2.1}, "S 3p": {"electrons_per_atom": 4.7, "centre_eV": -2.07, "lower_mark_eV": -3.7, "upper_mark_eV": -0.5}}, "shares_within_0.3_eV_of_the_valence_band_top_percent": {"S 3p": 94, "W 5d": 2, "Ba 5d": 2, "the rest": 2}, "shares_within_0.3_eV_of_the_conduction_band_bottom_percent": {"W 5d": 54, "S 3p": 32, "Ba 5d": 7, "the rest": 7}, "shares_of_the_highest_filled_state_percent": {"S 3p": 94, "W 5d": 3, "Ba 5d": 1, "the rest": 2}, "shares_of_the_lowest_empty_state_percent": {"W 5d": 56, "S 3p": 27, "Ba 5d": 13, "the rest": 4}}, "ground_state": {"method": "r²SCAN+rVV10", "program": "our DFT code", "energy_above_hull_meV_per_atom": 51, "magnetic_order": "none"}, "notes_on_the_results": {"notes": ["Part of W 5d lies far down, among the s bands, which pull its lower mark down to −8.3 eV, and can pull its centre too, which comes out at −3.28 eV, so neither is given as a value.", "The highest energy at which Ba 5p holds most of the states is −12.12 eV, with no empty range between that and the next filled states."]}, "run_times": {"this_property": ["Our DFT code, r²SCAN+rVV10 single point with density of states, 2 runs (24 atoms, 3×3×3 k-mesh, 294-point k-mesh for the density of states): 70 to 89 s each on 16 vCPUs (AMD EPYC).", "Of these, the runs added for the analysis of the shells (methods run: r²SCAN+rVV10) used 24 vCPU-minutes.", "Of these, the runs added for the analysis of the band edges (methods run: r²SCAN+rVV10) used 19 vCPU-minutes.", "A calculation may also rest on runs that weren't added for it."]}}